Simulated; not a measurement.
{"series": "the step the N vacancy + H₂ → 2 H on its cations, in a cell of charge +1, at the N vacancy of amorphous Si₃N₄ in a stack of Si₃N₄ on the polar faces of GaN, by its depth at interface 1, the Ga face, (0001), of GaN under Si₃N₄", "what_changes": "its depth, and with it the local bonds and strain, which differ from site to site", "about": "These values are gathered from the members' own records, and the series may have further members that aren't given here. A pair of members is compared in the methods that have both. The methods disagree on it if two put it in opposite orders, each by more than any stated margin, and it's otherwise too close to tell if one is within that margin. Signs are counted likewise. A percentage is null where the mean size is within the margin. Agreement between methods doesn't show that they're right.", "quantities": [{"quantity": "the barrier from the start, in eV", "methods_and_checks": ["Plane-wave PAW DFT, with waves that fade out about a cutoff of 510 eV and end at 561, the one k-point (¼, ¼, ¼) and 0.01 eV of Gaussian smearing. A learned potential proposed each route, and r²SCAN and HSE06 each relaxed its ends and its elastic band, unless a member's note says otherwise. The other hybrids are single points on HSE06's path, and the other functionals on r²SCAN's. Each member has its own lowest route, so the partner atoms can differ, as well as what the series changes. A route has a start and an end. Each is this route's own local minimum, with the reactants or the products side by side, and their lowest form can lie well under it. Against 10 measured activation energies of H₂'s reaction with dangling bonds and of the H's loss, with zero-point terms, HSE06 was 0.35 eV off on average (16% of their size). That missed our marks, but beat predicting no change between like cases. The others' mean misses were: HISS 0.36 eV (17%), r²SCAN 0.39 eV (18%). At the Si and Ge of a channel, its barriers counted from H₂ in the gas were on average 0.33 eV too low (21%), and its energies to free an H atom 0.48 eV too high (18%). Some of the measured barriers count from H₂ dissolved in the oxide, which could move that first error by 0.1 eV (6%) either way. Those are all in Si, SiGe, SiC or SiO₂, and no other material's, passivant's or step's energy was checked."], "members": [{"member": "at a depth of 1.2 Å (N253, which was bonded to two Si and one Ga)", "HSE06": 0.5, "HISS": 0.49, "r²SCAN": 0.54}, {"member": "at a depth of 1.5 Å (N240, which was bonded to two Si and one Ga)", "note": "In HSE06 and r²SCAN the step between the relaxed ends differs from its name, as Si218–Si229 also breaks and Si229–H294 also forms.", "HSE06": 0.61, "HISS": 0.69, "r²SCAN": 0.48}, {"member": "at a depth of 3.4 Å (N262, which was bonded to three Si)", "HSE06": 0.74, "HISS": 0.75, "r²SCAN": 0.74}], "agreement": {"margin": 0.05, "all methods": {"on_each_member's_sign": {"agree": 3, "disagree": 0}, "on_each_pair's_order": {"agree": 2, "disagree": 1}}, "HISS against HSE06": {"on_each_member's_sign": {"agree": 3, "disagree": 0}, "on_each_pair's_order": {"agree": 3, "disagree": 0}, "mean_difference": 0.0267, "mean_absolute_difference_as_percent_of_the_mean_size": 5.4, "mean_absolute_difference_in_changes_between_members_as_percent_of_their_mean_size": 37.5}, "r²SCAN against HSE06": {"on_each_member's_sign": {"agree": 3, "disagree": 0}, "on_each_pair's_order": {"agree": 2, "disagree": 1}, "mean_difference": -0.03, "mean_absolute_difference_as_percent_of_the_mean_size": 9.2, "mean_absolute_difference_in_changes_between_members_as_percent_of_their_mean_size": 70.8}}}, {"quantity": "the reverse barrier, in eV", "methods_and_checks": ["Plane-wave PAW DFT, with waves that fade out about a cutoff of 510 eV and end at 561, the one k-point (¼, ¼, ¼) and 0.01 eV of Gaussian smearing. A learned potential proposed each route, and r²SCAN and HSE06 each relaxed its ends and its elastic band, unless a member's note says otherwise. The other hybrids are single points on HSE06's path, and the other functionals on r²SCAN's. Each member has its own lowest route, so the partner atoms can differ, as well as what the series changes. A route has a start and an end. Each is this route's own local minimum, with the reactants or the products side by side, and their lowest form can lie well under it. Against 10 measured activation energies of H₂'s reaction with dangling bonds and of the H's loss, with zero-point terms, HSE06 was 0.35 eV off on average (16% of their size). That missed our marks, but beat predicting no change between like cases. The others' mean misses were: HISS 0.36 eV (17%), r²SCAN 0.39 eV (18%). At the Si and Ge of a channel, its barriers counted from H₂ in the gas were on average 0.33 eV too low (21%), and its energies to free an H atom 0.48 eV too high (18%). Some of the measured barriers count from H₂ dissolved in the oxide, which could move that first error by 0.1 eV (6%) either way. Those are all in Si, SiGe, SiC or SiO₂, and no other material's, passivant's or step's energy was checked."], "members": [{"member": "at a depth of 1.2 Å (N253, which was bonded to two Si and one Ga)", "HSE06": 2.36, "HISS": 2.61, "r²SCAN": 2.34}, {"member": "at a depth of 1.5 Å (N240, which was bonded to two Si and one Ga)", "note": "In HSE06 and r²SCAN the step between the relaxed ends differs from its name, as Si218–Si229 also breaks and Si229–H294 also forms.", "HSE06": 1.0, "HISS": 1.06, "r²SCAN": 0.98}, {"member": "at a depth of 3.4 Å (N262, which was bonded to three Si)", "HSE06": 1.68, "HISS": 1.84, "r²SCAN": 1.65}], "agreement": {"margin": 0.05, "all methods": {"on_each_member's_sign": {"agree": 3, "disagree": 0}, "on_each_pair's_order": {"agree": 3, "disagree": 0}}, "HISS against HSE06": {"on_each_member's_sign": {"agree": 3, "disagree": 0}, "on_each_pair's_order": {"agree": 3, "disagree": 0}, "mean_difference": 0.157, "mean_absolute_difference_as_percent_of_the_mean_size": 9.3, "mean_absolute_difference_in_changes_between_members_as_percent_of_their_mean_size": 14.0}, "r²SCAN against HSE06": {"on_each_member's_sign": {"agree": 3, "disagree": 0}, "on_each_pair's_order": {"agree": 3, "disagree": 0}, "mean_difference": -0.0233, "mean_absolute_difference_as_percent_of_the_mean_size": 1.4, "mean_absolute_difference_in_changes_between_members_as_percent_of_their_mean_size": 0.7}}}, {"quantity": "the reaction energy, in eV", "methods_and_checks": ["Plane-wave PAW DFT, with waves that fade out about a cutoff of 510 eV and end at 561, the one k-point (¼, ¼, ¼) and 0.01 eV of Gaussian smearing. A learned potential proposed each route, and r²SCAN and HSE06 each relaxed its ends and its elastic band, unless a member's note says otherwise. The other hybrids are single points on HSE06's path, and the other functionals on r²SCAN's. Each member has its own lowest route, so the partner atoms can differ, as well as what the series changes. A route has a start and an end. Each is this route's own local minimum, with the reactants or the products side by side, and their lowest form can lie well under it. Against 10 measured activation energies of H₂'s reaction with dangling bonds and of the H's loss, with zero-point terms, HSE06 was 0.35 eV off on average (16% of their size). That missed our marks, but beat predicting no change between like cases. The others' mean misses were: HISS 0.36 eV (17%), r²SCAN 0.39 eV (18%). At the Si and Ge of a channel, its barriers counted from H₂ in the gas were on average 0.33 eV too low (21%), and its energies to free an H atom 0.48 eV too high (18%). Some of the measured barriers count from H₂ dissolved in the oxide, which could move that first error by 0.1 eV (6%) either way. Those are all in Si, SiGe, SiC or SiO₂, and no other material's, passivant's or step's energy was checked."], "members": [{"member": "at a depth of 1.2 Å (N253, which was bonded to two Si and one Ga)", "HSE06": -1.86, "HISS": -2.12, "r²SCAN": -1.8}, {"member": "at a depth of 1.5 Å (N240, which was bonded to two Si and one Ga)", "note": "In HSE06 and r²SCAN the step between the relaxed ends differs from its name, as Si218–Si229 also breaks and Si229–H294 also forms.", "HSE06": -0.39, "HISS": -0.38, "r²SCAN": -0.5}, {"member": "at a depth of 3.4 Å (N262, which was bonded to three Si)", "HSE06": -0.94, "HISS": -1.09, "r²SCAN": -0.91}], "agreement": {"margin": 0.05, "all methods": {"on_each_member's_sign": {"agree": 3, "disagree": 0}, "on_each_pair's_order": {"agree": 3, "disagree": 0}}, "HISS against HSE06": {"on_each_member's_sign": {"agree": 3, "disagree": 0}, "on_each_pair's_order": {"agree": 3, "disagree": 0}, "mean_difference": -0.133, "mean_absolute_difference_as_percent_of_the_mean_size": 13.2, "mean_absolute_difference_in_changes_between_members_as_percent_of_their_mean_size": 18.4}, "r²SCAN against HSE06": {"on_each_member's_sign": {"agree": 3, "disagree": 0}, "on_each_pair's_order": {"agree": 3, "disagree": 0}, "mean_difference": -0.00667, "mean_absolute_difference_as_percent_of_the_mean_size": 6.3, "mean_absolute_difference_in_changes_between_members_as_percent_of_their_mean_size": 11.6}}}]}